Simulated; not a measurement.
{"material": "amorphous Ni₅₅P₂₃Ta₁₇W₅", "family": "amorphous metals", "design": {"base": "Ni", "second": "W", "second_percent": 5, "third": "Ta", "third_percent": 17, "fourth": "P", "fourth_percent": 23}, "nominal_atomic_percent": {"Ni": 55.0, "P": 23.0, "Ta": 17.0, "W": 5.0}, "method": "The learned potential PET-MAD-S 1.6 cooled 6 melts of about 100 atoms (starting temperature 2000 to 2200 K) at 22 to 24 K/ps, with its pressure corrected to DFT's, to 45% of their starting temperature, and then to 300 K in a few ps. r²SCAN then relaxed each glass's atoms and volume at 0 K. So fast a quench leaves more disorder than a real glass has, and the composition may really crystallise or unmix. VASP then calculated the cells in r²SCAN at one k-point, without spin. A cell counts as relaxed if no force is over 0.15 eV/Å. A learned potential proposes how the ions follow a strain, and directions in which it slides are pinned. That can leave one cell's modulus a fifth too high. The moduli are Voigt's averages, an upper bound. Neighbours are counted within the mean of their solid-angle shells (but within 0.4 Å of the sum of their covalent radii for a pair of B or P with B, Si, P or Ge), and their means are over the atoms. The mean bond length averages each kind of bond's median. In the list of neighbours alone, the pairs of Ta and W with any metal are instead counted up to the first minimum in each pair's radial distribution function, pooled over our metallic glasses: 3.54 Å for Ni–Ta, 3.42 Å for Ni–W, 3.94 Å for Ta–Ta, 3.86 Å for Ta–W and 3.74 Å for W–W. Those minima are broad, and cutoffs that were 0.1 Å shorter would lower the count around Ta by 2% and W by 2%. The longest of those pairs needn't touch. The solid-angle shells leave out a large atom's furthest neighbours, so the mean coordination number is under this list's average of 12.2, and the mean bond length is shorter than it would be over this list's pairs. Counts up to those minima weren't in the check against measurements. The formation energy is from the elements' crystals and molecules, whose runs had their own cutoff and k-meshes, with no correction.", "check_against_measurements": {"summary": "Against measurements on amorphous metals, this method's mean error, and its root-mean-square error in a change, were: density 3% high and 9% (31 cases); Young's modulus 9% low and 17% (58 cases, and 2 with no value). Over amorphous materials of all sorts, they were 1% high and 2% for 50 bond lengths, and 1% high and 13% for 53 coordination numbers. No formation energy or thermal conductivity was compared. Magnetisations were compared almost only for alloys rich in Fe, Co and Ni. The spins start parallel, so a dilute alloy can keep a moment here and really be no ferromagnet, as Co₄₅Y₅₅ did, with 0.12 T.", "properties": {"density": {"bar": "missed, with an error in a change of 9%, against a bar of 5.5% and 80% for predicting no change", "least_change_taken_as_resolved": "10%"}, "Young's modulus": {"bar": "missed, with an error in a change of 17% (20% among films), against a bar of 11% and 81% for predicting no change", "least_change_taken_as_resolved": "22%"}}}, "density_g_per_cm3": {"mean": 10.624, "standard_error": 0.02, "cells": 6}, "youngs_modulus_gpa": null, "mean_coordination": {"mean": 11.583, "standard_error": 0.048, "cells": 6}, "mean_bond_length_angstrom": {"mean": 2.563, "standard_error": 0.004, "cells": 6}, "formation_energy_ev_per_atom": {"mean": -0.367, "standard_error": 0.005, "cells": 6}, "reuss_lower_bound_on_youngs_modulus_gpa": null, "neighbours": {"Ni": {"Ni": {"number": 5.903, "median_distance_angstrom": 2.565}, "P": {"number": 2.597, "median_distance_angstrom": 2.266}, "Ta": {"number": 2.709, "median_distance_angstrom": 2.74}, "W": {"number": 0.727, "median_distance_angstrom": 2.727}}, "P": {"Ni": {"number": 6.21, "median_distance_angstrom": 2.266}, "Ta": {"number": 2.399, "median_distance_angstrom": 2.632}, "W": {"number": 0.63, "median_distance_angstrom": 2.483}}, "Ta": {"Ni": {"number": 8.765, "median_distance_angstrom": 2.74}, "P": {"number": 3.245, "median_distance_angstrom": 2.632}, "Ta": {"number": 2.961, "median_distance_angstrom": 3.202}, "W": {"number": 1.0, "median_distance_angstrom": 3.036}}, "W": {"Ni": {"number": 8.0, "median_distance_angstrom": 2.727}, "P": {"number": 2.9, "median_distance_angstrom": 2.483}, "Ta": {"number": 3.4, "median_distance_angstrom": 3.036}, "W": {"number": 0.667, "median_distance_angstrom": 2.849}}}, "notes_on_the_results": {"why_null": "Values of youngs_modulus_gpa and reuss_lower_bound_on_youngs_modulus_gpa that aren't known to be sound are left out."}, "run_times": ["melt and quench on the learned potential PET-MAD-S 1.6 (with VASP's single points, to correct its pressure), 6 runs (100 atoms): 6,940 to 9,209 s each on 4 vCPUs (AMD EPYC).", "r²SCAN relaxation in VASP, 6 runs (100 atoms): 1,084 to 2,956 s each on 16 vCPUs (AMD EPYC, Intel Xeon).", "r²SCAN elastic constants in VASP, 6 runs (100 atoms): 1,213 to 2,239 s each on 16 vCPUs (AMD EPYC, Intel Xeon)."]}